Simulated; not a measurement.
{"formula": "BiIrS", "space_group": "P2_13", "property": "point defect", "of": {"defect": "Se on S's site"}, "method": {"name": "HSE06 supercell at one k-point, with the atoms held where r²SCAN left them after a search in PBEsol, and corrected for its size", "program": "VASP 6.6.1, with our DFT code for the band gap and the permittivities, and pydefect 0.10.1 for the correction", "known_error": "This sort of defect wasn't checked systematically, but donors' levels deeper than 0.1 eV were 0.3 eV from measured ones on average, and anion vacancies' 0.5 eV."}, "notes": ["An electron that might trap itself beside it wasn't sought. Only the nearest neighbours are listed, so longer bonds may be left out.", "The remaining notes are on the crystal's structure and ground state.", "Without spin–orbit coupling, the gap in r²SCAN of a compound of Pb, Bi or Po can be far wider than the real one, as it is in PbTe and Bi₂Te₃.", "With spin–orbit coupling a gap in r²SCAN is usually too narrow, so it needn't be nearer the real one than the gap without."], "structure": {"cell": {"a": 6.185}, "sites": [["Bi", "4a", 0.3711, 0.3711, 0.3711], ["Ir", "4a", 0.0217, 0.0217, 0.0217], ["S", "4a", 0.6175, 0.6175, 0.6175]], "relaxed_in": "r²SCAN", "starting_structure": "a calculated one from the Materials Project"}, "values": {"host_band_gap_eV": 1.4, "stable_charges": [0], "transition_levels": []}, "ground_state": {"method": "r²SCAN", "program": "our DFT code", "energy_above_hull_meV_per_atom": 0, "magnetic_order": "none"}, "notes_on_the_results": {"notes": ["Charges from +2 to −2 were calculated, in a supercell of 48 atoms whose images lie 10.7 Å apart. There, at one mean-value k-point, away from Γ, VASP relaxed 13 defect structures with PBEsol, and then, with r²SCAN, the best at each charge that the defect held. A relaxation stops, often at its first step in the second functional, once it is predicted to gain under 4 meV more in the first or 8 meV in the second, and that gain is counted. One that runs out of steps may have up to 50 meV left. The size correction (after Kumagai and Oba) uses a static permittivity of 26.", "VASP then ran HSE06 on one of the defect's structures and on the perfect cell, with the atoms held. Those are the states that were stable in r²SCAN or might become so, and the hybrid hasn't tested any other charge. The valence-band top is the perfect cell's highest level, moved by r²SCAN's step from its k-point to the true top, and the gap of 1.4 eV is HSE06's by our DFT code. These values leave out spin–orbit coupling, which narrows the ground state's gap by 0.18 eV.", "The defect is neutral at every Fermi level, with no level found in the gap. No positive state was found to be stable in the gap. No negative state was found to be stable in the gap.", "Counting from the valence-band top, the study from r²SCAN's energies, in the same gap, has no level in the gap.", "At a charge of 0, it has 3 Ir at 2.52 Å and 1 Bi at 2.71 Å, where S had 3 Ir at 2.46 Å and 1 Bi at 2.64 Å."]}, "run_times": {"this_property": ["Our DFT code, r²SCAN single point (12 atoms, 54 k-points): 10 s on 4 vCPUs (AMD EPYC).", "Our DFT code, HSE06 single point with band energies (12 atoms, 54 k-points, bands at 4 k-points): 89 s on 16 vCPUs (AMD EPYC).", "Our DFT code, r²SCAN single point with band energies (12 atoms, 5×5×5 k-mesh, bands at 4 k-points): 10 s on 4 vCPUs (AMD EPYC).", "Our DFT code, r²SCAN DFPT Γ-point phonons, permittivity and Born charges with their ground state (12 atoms, 5×5×5 k-mesh, further k-points of its own for the field's response): 46 s on 16 vCPUs (AMD EPYC).", "pydefect, finite-size charge corrections, 12 runs: 2 to 3 s each on 4 vCPUs (Intel Xeon), summing to 26 s.", "Its runs, timed or not, include those on the perfect crystal, and the semilocal search for the defect's structures."]}}